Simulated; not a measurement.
{"formula": "SrB2Br8", "space_group": "C2/c", "property": "orbital make-up of the electronic states", "method": {"name": "r²SCAN+rVV10, with Löwdin's projections of the states", "program": "our DFT code", "known_error": "In our tests on 61 crystals, our DFT code and VASP agreed within 0.05 eV on a centre and 1 point on a share nine times in ten, but another choice of orbitals often changes a share by 10 to 60% of itself, and typically moves a centre by 0.1 eV, or by 0.3 for an early metal's d and 0.7 for a metal's p."}, "notes": ["Our DFT code projects the states on free atoms' orbitals, made orthogonal by Löwdin's method, and our own script averages over energy, so counts and shares are approximate.", "A shell's centre is the mean energy of the middle 80% of its filled states, over all its element's atoms, and its marks are the means around their 10% and 90% points. Its count includes its share of the bonds, so a formally empty shell has one too.", "Energies are from the valence-band top, and states are counted down to −17 eV. A shell may have gaps between its marks, so its centre is a mean and needn't be a level. Weight in a distant band can pull a mark far out, and the centre too.", "The shares of the highest filled and the lowest empty state are means over any states that are degenerate with them. Those within 0.3 eV can differ, since a flatter band nearby can outweigh that state.", "The empty d shell of Sr is projected on for the shares, and not for the counts.", "The d shell of Sr is wide enough to take in part of the neighbours' states, so its weight in the filled states can be too high.", "These states are calculated without spin–orbit coupling, which would split Br 4p.", "The remaining notes are on the crystal's structure and ground state.", "The gap of a halide in r²SCAN+rVV10 is typically 25 to 35% too narrow, by our tests."], "caution": "Some of these results are doubtful; see the notes after them.", "values": {"filled_shells": {"B 2p": {"electrons_per_atom": 2.2, "centre_eV": null, "lower_mark_eV": null, "upper_mark_eV": -3.3}, "Br 4p": {"electrons_per_atom": 5.3, "centre_eV": -1.84, "lower_mark_eV": -4.6, "upper_mark_eV": -0.3}}, "shares_within_0.3_eV_of_the_valence_band_top_percent": {"Br 4p": 98, "the rest": 1}, "shares_within_0.3_eV_of_the_conduction_band_bottom_percent": {"Sr 4d": 26, "Br 4p": 24, "B 2p": 6, "the rest": 44}, "shares_of_the_highest_filled_state_percent": {"Br 4p": 99, "the rest": 1}, "shares_of_the_lowest_empty_state_percent": {"Br 4p": 25, "Sr 4d": 23, "B 2p": 6, "the rest": 45}}, "structure": {"cell": {"a": 16.561, "b": 9.519, "c": 10.254, "beta": 126.76}, "sites": [["Sr", "4e", 0, 0.0359, 0.25], ["B", "8f", 0.1008, 0.2592, 0.0623], ["Br", "8f", 0.049, 0.1906, 0.5791], ["Br", "8f", 0.1102, 0.4442, -0.0099], ["Br", "8f", 0.1481, 0.2639, 0.2977], ["Br", "8f", 0.1855, 0.1135, 0.0489]], "relaxed_in": "r²SCAN+rVV10", "starting_structure": "a calculated one from the Alexandria database"}, "ground_state": {"method": "r²SCAN+rVV10", "program": "our DFT code", "energy_above_hull_meV_per_atom": 28, "magnetic_order": "none"}, "notes_on_the_results": {"notes": ["Part of B 2p lies far down, among the s bands, which pull its lower mark down to −14.3 eV, and can pull its centre too, which comes out at −6.45 eV, so neither is given as a value.", "The rest of the states lies in shells that aren't named, such as most elements' outer s, or in no orbital, as between the atoms. At the conduction-band bottom it is so large that the named shells are a poor description. Most metals' empty p shells aren't projected on, so their neighbours' counts and shares take in part of that weight."]}, "run_times": {"this_property": ["Our DFT code, r²SCAN+rVV10 single point with density of states, 2 runs (22 atoms, 4×4×4 k-mesh, 8×8×8 k-mesh for the density of states): 88 s to 1.8 min each on 16 vCPUs (Intel Xeon).", "Of these, the runs added for the analysis of the shells (methods run: r²SCAN+rVV10) used 23 vCPU-minutes.", "Of these, the runs added for the analysis of the band edges (methods run: r²SCAN+rVV10) used 29 vCPU-minutes.", "A calculation may also rest on runs that weren't added for it."]}}